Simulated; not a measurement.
{"material": "amorphous SiO₂/largely crystalline HfO₂ with an oxide layer of 75% V and 25% Dy", "family": "dipole layers between amorphous silica and largely crystalline hafnia", "design": {"dopant": "V", "codopant": "Dy", "share": 25}, "added_cations_1e14_per_cm2": {"Dy": 1.81, "V": 5.44}, "method": "Learned potentials made this structure. NEP89 quenched the two films, and PET-MAD relaxed them, and then, with every mass set to 25 u, melted the middle of the stack at 5000 K, held it at 3200 K for 4.5 ps, cooled it to 1400 K in 9 ps and then to 100 K, and relaxed it. r²SCAN in our DFT code at 500 eV (PAW, Γ point, dipole correction) then relaxed it for up to 12 steps, towards 0.12 eV/Å. Atoms tagged 0 stayed where the potentials put them, and those tagged 2 moved as one body. The undoped stacks' and crystalline oxides' values were calculated beforehand in our DFT code, with the same PAW files. A threshold shift is the vacuum step of a blank, which is the same stack with a layer of HfO₂, less this stack's. The learned potential is poor for open 4f shells, so it melted Y in place of Dy, and only the DFT relaxation tells the two apart. There Dy is trivalent, with its 4f electrons held in the core, so their levels are left out of the gap.", "check_against_measurements": "This method missed its check: for six elements, differences between mean shifts were 0.32 V off, where 0.25 was allowed and predicting no change gives 0.44. That supports a large change's direction, and not its size. The other quantities are unchecked. Measured with Dy alone, in other stacks: about −0.25 V from a 1 nm cap, of which an unknown share reached the interface (Van Elshocht et al., Journal of Vacuum Science and Technology B 27, 209, 2009). No measured shift was compared for V.", "limits": "There is no silicon channel, gate metal or fixed charge, and the layer was put at the interface by hand. The potentials have no explicit long-range electrostatics. PET-MAD's energies favour large dipoles more than r²SCAN's do, so it probably exaggerates differences between layers. The slab's free faces can set its gap. The melt's height is fixed by an assumed volume for each oxide, which the added thickness mostly repeats.", "note": "This is one small glass. Its step scatters from glass to glass by 0.6 to 1.2 V, depending on the layer, so only the mean of many is a prediction. A state's shares are as our DFT code divides it among the atoms, and another division would give other shares.", "caution": "Some of these results are doubtful; see the notes after them.", "zero_of_the_shifts": "The blank only adds HfO₂ to HfO₂, which should shift nothing, yet its vacuum step lies 0.26 ± 0.05 V from that of the stack with no layer, for an unknown cause. So the zero of these shifts is unsure by about that much, and those from the blank were mostly more negative than the measured ones. This layer's mean shift is negative from the blank and positive from the stack with no layer, so the calculation doesn't show which way it moves a threshold.", "threshold_shift_of_all_cells_V": {"mean": -0.246, "standard_error": 0.07, "cells": 124, "mean_from_the_stack_with_no_layer": 0.017}, "r2SCAN": {"vacuum_step_hafnia_less_silica_eV": -0.488, "slab_gap_eV": 2.218, "highest_filled_state_shares": {"Si": 0.0, "O": 0.95, "Hf": 0.05, "V": 0.0, "Dy": 0.0}, "lowest_empty_state_shares": {"Si": 0.0, "O": 0.27, "Hf": 0.01, "V": 0.7, "Dy": 0.0}, "threshold_shift_V": -0.76, "largest_force_left_eV_per_angstrom": 0.063, "dopants": {"Dy": {"effective_coordination_number": 5.13, "oxygen_bond_angstrom": 2.239, "share_of_its_oxygens_on_Si": 0.3, "share_of_its_oxygens_on_Hf": 0.2}, "V": {"effective_coordination_number": 3.87, "oxygen_bond_angstrom": 1.716, "share_of_its_oxygens_on_Si": 0.13, "share_of_its_oxygens_on_Hf": 0.61}}, "Si_O_Si_bridges": 45, "oxygens_on_one_Si": 6, "O_O_bonds": 0}, "structure_from_the_learned_potentials": {"cell_angstrom": [10.5, 10.5, 30.0], "elements": "Si O O O O O O Si O Si O O Si O Si Si O O O O O O O Si O Si Si Si O Si O O Si O Si O O O Si Si O O O O O O Si Si O O O O O O Si Si O O O O O Si Si O O O O Si O Si O Si Hf O O Hf O O Hf Hf Hf O O Hf O O Hf O O O O O O Hf Hf O O Hf O O O O O O O O Hf O O Hf O O Hf Hf O O Hf O O O O O O Hf O Hf O O O Hf O O O Hf Hf Hf Hf O O O O O Hf Hf V V O O O O O V V V O O O Dy O O O O V O O O O O Dy O", "tags": "11101010101011101001100101010110001111101001011000011100110100110100000121111222111222112121221211121112111222122122121122212111121221212121222211111111111111111111111111", "positions_angstrom": [[7.219, 4.098, 12.096], [2.38, 10.281, 11.454], [1.792, 5.194, 15.408], [4.388, 4.452, 6.256], [2.565, 7.582, 11.87], [7.135, 4.186, 6.189], [2.568, 2.454, 11.95], [8.097, 5.47, 6.565], [6.469, 2.697, 12.318], [2.338, 1.19, 6.001], [6.384, 1.513, 9.953], [5.652, 2.505, 7.634], [5.668, 7.427, 9.829], [7.102, 6.679, 9.93], [9.902, 5.055, 12.661], [0.326, 8.301, 8.626], [8.194, 8.249, 11.933], [5.387, 7.601, 8.234], [7.51, 8.94, 7.167], [7.209, 0.169, 11.975], [3.65, 5.627, 12.941], [2.685, 3.723, 7.968], [7.8, 0.941, 7.758], [1.689, 3.603, 11.188], [9.202, 10.196, 5.612], [6.188, 1.328, 11.538], [0.176, 9.542, 5.943], [3.332, 6.111, 11.468], [9.549, 5.746, 5.864], [3.229, 1.155, 11.232], [9.782, 6.224, 11.534], [5.148, 8.707, 5.972], [6.307, 1.23, 8.405], [0.181, 9.492, 7.557], [1.742, 8.833, 11.17], [6.365, 5.281, 12.831], [9.574, 8.128, 9.644], [4.481, 6.521, 10.427], [7.33, 5.227, 9.271], [5.132, 10.328, 6.228], [8.642, 4.081, 12.822], [1.743, 5.409, 6.028], [5.978, 4.854, 8.47], [2.449, 4.97, 10.719], [0.517, 6.892, 7.835], [3.377, 1.588, 9.662], [6.962, 9.357, 14.908], [0.481, 6.482, 6.261], [0.49, 7.967, 5.476], [2.345, 2.781, 5.543], [3.814, 0.568, 5.683], [5.835, 8.724, 10.808], [1.63, 8.579, 9.573], [0.596, 4.065, 12.26], [2.765, 4.144, 6.398], [6.256, 7.944, 6.903], [7.54, 4.23, 10.51], [6.222, 8.85, 13.525], [8.501, 5.274, 8.14], [4.678, 0.864, 11.857], [6.557, 0.323, 5.566], [7.849, 10.387, 6.496], [6.843, 9.093, 12.049], [0.28, 8.695, 11.87], [1.267, 0.123, 5.371], [1.154, 2.855, 9.815], [5.297, 0.058, 7.854], [2.272, 2.344, 8.714], [1.971, 1.234, 7.584], [5.749, 4.013, 7.08], [7.004, 6.656, 6.285], [9.55, 7.81, 11.243], [10.026, 2.133, 24.194], [4.796, 0.856, 20.128], [10.02, 3.907, 20.048], [0.52, 5.608, 20.57], [2.529, 2.22, 19.13], [3.628, 3.882, 24.62], [2.186, 7.381, 23.099], [4.777, 5.63, 24.187], [3.3, 4.159, 19.384], [1.569, 0.235, 17.502], [4.129, 8.903, 20.018], [10.024, 5.632, 24.202], [6.026, 5.631, 22.602], [6.068, 0.38, 24.568], [8.891, 3.73, 18.14], [4.28, 5.947, 20.017], [8.877, 7.384, 24.629], [6.217, 8.429, 16.119], [8.88, 0.389, 24.628], [1.898, 0.384, 20.91], [8.878, 3.881, 24.624], [4.775, 9.128, 24.192], [0.324, 8.939, 20.566], [0.776, 9.126, 22.617], [10.071, 5.767, 14.102], [7.015, 1.288, 17.057], [7.255, 3.966, 21.052], [0.819, 3.884, 24.567], [7.015, 7.396, 21.04], [1.829, 5.663, 18.998], [2.571, 2.379, 16.008], [3.304, 9.129, 22.805], [9.956, 0.685, 20.233], [1.624, 8.916, 19.066], [3.007, 7.372, 19.27], [8.555, 2.134, 22.805], [0.82, 0.383, 24.567], [7.441, 7.383, 23.095], [6.14, 7.516, 18.775], [3.628, 7.381, 24.619], [10.027, 9.132, 24.204], [6.299, 5.637, 20.291], [8.554, 9.135, 22.818], [3.3, 5.631, 22.803], [0.798, 2.227, 20.303], [0.783, 2.132, 22.611], [8.934, 9.055, 19.547], [7.707, 2.172, 19.031], [0.774, 5.636, 22.615], [3.307, 2.13, 22.81], [6.069, 3.888, 24.567], [6.285, 2.162, 20.501], [3.629, 0.379, 24.623], [6.106, 9.088, 20.234], [5.141, 3.642, 19.781], [3.556, 9.023, 15.063], [9.953, 5.101, 16.956], [7.442, 0.384, 23.1], [1.904, 7.355, 21.033], [8.553, 5.634, 22.814], [6.068, 7.377, 24.563], [7.29, 6.881, 17.289], [7.439, 3.884, 23.095], [3.14, 0.171, 19.276], [4.775, 2.131, 24.199], [7.319, 0.289, 20.956], [6.029, 2.137, 22.617], [6.581, 0.359, 15.366], [0.818, 7.383, 24.577], [6.029, 9.127, 22.61], [2.19, 3.88, 23.094], [2.192, 0.38, 23.096], [4.384, 8.762, 16.482], [4.073, 3.171, 16.318], [4.938, 3.809, 14.93], [8.01, 2.891, 16.595], [0.16, 2.517, 18.055], [4.755, 6.571, 15.036], [1.993, 3.91, 20.989], [1.084, 1.651, 16.789], [5.728, 5.345, 14.513], [8.518, 0.12, 19.264], [3.738, 4.412, 17.382], [0.12, 1.113, 15.592], [8.936, 7.75, 17.21], [10.072, 9.323, 16.286], [8.918, 0.335, 17.566], [7.531, 5.254, 18.596], [4.182, 10.084, 17.484], [6.765, 10.255, 18.611], [0.325, 5.879, 15.693], [3.541, 7.499, 17.261], [8.533, 9.163, 14.855], [7.0, 5.593, 15.582], [5.129, 2.155, 17.14], [9.918, 7.168, 20.589], [2.753, 7.035, 14.348], [0.852, 7.549, 15.664]]}, "structure_after_r2SCAN": {"cell_angstrom": [10.5, 10.5, 30.0], "elements": "Si O O O O O O Si O Si O O Si O Si Si O O O O O O O Si O Si Si Si O Si O O Si O Si O O O Si Si O O O O O O Si Si O O O O O O Si Si O O O O O Si Si O O O O Si O Si O Si Hf O O Hf O O Hf Hf Hf O O Hf O O Hf O O O O O O Hf Hf O O Hf O O O O O O O O Hf O O Hf O O Hf Hf O O Hf O O O O O O Hf O Hf O O O Hf O O O Hf Hf Hf Hf O O O O O Hf Hf V V O O O O O V V V O O O Dy O O O O V O O O O O Dy O", "tags": "11101010101011101001100101010110001111101001011000011100110100110100000121111222111222112121221211121112111222122122121122212111121221212121222211111111111111111111111111", "positions_angstrom": [[7.268, 4.093, 12.077], [2.398, 10.293, 11.434], [1.886, 5.206, 15.413], [4.388, 4.452, 6.256], [2.587, 7.597, 11.85], [7.135, 4.186, 6.189], [2.592, 2.467, 11.931], [8.097, 5.47, 6.565], [6.508, 2.701, 12.303], [2.338, 1.19, 6.001], [6.386, 1.519, 9.948], [5.652, 2.505, 7.634], [5.671, 7.424, 9.827], [7.1, 6.67, 9.928], [9.942, 5.057, 12.67], [0.326, 8.301, 8.626], [8.214, 8.252, 11.893], [5.387, 7.601, 8.234], [7.51, 8.94, 7.167], [7.234, 0.174, 11.95], [3.632, 5.611, 12.92], [2.685, 3.723, 7.968], [7.8, 0.941, 7.758], [1.703, 3.608, 11.173], [9.202, 10.196, 5.612], [6.208, 1.332, 11.534], [0.176, 9.542, 5.943], [3.327, 6.114, 11.456], [9.549, 5.746, 5.864], [3.25, 1.165, 11.222], [9.814, 6.232, 11.548], [5.148, 8.707, 5.972], [6.307, 1.23, 8.405], [0.181, 9.492, 7.557], [1.764, 8.843, 11.155], [6.416, 5.297, 12.779], [9.58, 8.12, 9.637], [4.489, 6.521, 10.426], [7.334, 5.222, 9.269], [5.132, 10.328, 6.228], [8.677, 4.087, 12.823], [1.743, 5.409, 6.028], [5.978, 4.854, 8.47], [2.45, 4.976, 10.688], [0.517, 6.892, 7.835], [3.392, 1.598, 9.651], [7.102, 9.333, 14.845], [0.481, 6.482, 6.261], [0.49, 7.967, 5.476], [2.345, 2.781, 5.543], [3.814, 0.568, 5.683], [5.851, 8.733, 10.785], [1.637, 8.585, 9.559], [0.616, 4.059, 12.249], [2.765, 4.144, 6.398], [6.256, 7.944, 6.903], [7.58, 4.22, 10.492], [6.293, 8.838, 13.497], [8.501, 5.274, 8.14], [4.698, 0.875, 11.852], [6.557, 0.323, 5.566], [7.849, 10.387, 6.496], [6.871, 9.1, 12.014], [0.3, 8.712, 11.846], [1.267, 0.123, 5.371], [1.156, 2.847, 9.811], [5.297, 0.058, 7.854], [2.272, 2.344, 8.714], [1.971, 1.234, 7.584], [5.749, 4.013, 7.08], [7.004, 6.656, 6.285], [9.578, 7.811, 11.238], [10.148, 2.12, 24.102], [4.907, 0.856, 20.046], [10.163, 3.885, 19.972], [0.657, 5.599, 20.477], [2.648, 2.214, 19.042], [3.75, 3.869, 24.529], [2.308, 7.367, 23.007], [4.898, 5.617, 24.095], [3.428, 4.156, 19.289], [1.711, 0.234, 17.389], [4.253, 8.896, 19.912], [10.146, 5.619, 24.111], [6.148, 5.618, 22.51], [6.19, 0.367, 24.477], [9.004, 3.718, 18.09], [4.409, 5.95, 19.891], [8.998, 7.37, 24.538], [6.376, 8.415, 16.063], [9.002, 0.376, 24.537], [2.02, 0.352, 20.812], [8.999, 3.868, 24.533], [4.897, 9.115, 24.101], [0.452, 8.937, 20.475], [0.898, 9.112, 22.526], [10.147, 5.758, 14.108], [7.16, 1.289, 16.976], [7.385, 3.949, 20.959], [0.941, 3.871, 24.476], [7.126, 7.371, 20.949], [1.963, 5.651, 18.899], [2.716, 2.377, 15.91], [3.426, 9.116, 22.713], [10.094, 0.678, 20.124], [1.721, 8.901, 18.954], [3.12, 7.37, 19.172], [8.677, 2.12, 22.714], [0.942, 0.369, 24.476], [7.563, 7.369, 23.004], [6.276, 7.563, 18.671], [3.75, 7.367, 24.528], [10.149, 9.119, 24.113], [6.414, 5.611, 20.217], [8.676, 9.121, 22.726], [3.422, 5.618, 22.712], [0.938, 2.22, 20.222], [0.904, 2.118, 22.52], [8.986, 9.05, 19.556], [7.84, 2.16, 18.953], [0.896, 5.622, 22.524], [3.428, 2.116, 22.719], [6.191, 3.874, 24.476], [6.402, 2.154, 20.419], [3.75, 0.365, 24.532], [6.233, 9.08, 20.147], [5.264, 3.642, 19.704], [3.734, 9.016, 14.989], [10.074, 5.128, 16.952], [7.564, 0.37, 23.009], [2.035, 7.353, 20.934], [8.675, 5.62, 22.723], [6.19, 7.364, 24.472], [7.478, 6.912, 17.252], [7.561, 3.871, 23.004], [3.269, 0.168, 19.185], [4.897, 2.118, 24.108], [7.446, 0.295, 20.87], [6.151, 2.124, 22.525], [6.754, 0.344, 15.29], [0.94, 7.37, 24.485], [6.151, 9.114, 22.519], [2.312, 3.867, 23.003], [2.313, 0.366, 23.005], [4.539, 8.744, 16.417], [4.224, 3.146, 16.237], [5.131, 3.8, 14.876], [8.163, 2.889, 16.522], [0.285, 2.502, 17.952], [4.904, 6.552, 14.988], [2.131, 3.904, 20.898], [1.211, 1.654, 16.687], [5.908, 5.344, 14.502], [8.631, 0.115, 19.203], [3.903, 4.396, 17.291], [0.242, 1.106, 15.496], [9.131, 7.78, 17.206], [10.212, 9.34, 16.202], [9.038, 0.293, 17.503], [7.659, 5.258, 18.52], [4.312, 10.072, 17.398], [6.876, 10.283, 18.531], [0.426, 5.905, 15.685], [3.643, 7.482, 17.142], [8.667, 9.094, 14.767], [7.196, 5.622, 15.536], [5.262, 2.122, 17.072], [10.06, 7.153, 20.46], [2.881, 7.026, 14.376], [0.973, 7.572, 15.593]]}, "notes_on_the_results": {"known_limit": "Where our DFT code holds a lanthanide's 4f shell in the core, it uses pslibrary's PAW files with an added f projector. That projector was set by agreement with VASP, so a repeat in VASP isn't wholly independent. "}, "run_times": ["melt and quench of 2 cells with the learned potential PET-MAD, 64 runs (170 atoms): 2,067 to 5,485 s each on 4 vCPUs (AMD EPYC, Intel Xeon).", "r²SCAN relaxation in our DFT code, 127 runs (170 atoms): 118 to 1,572 s each on 16 vCPUs (AMD EPYC, Intel Xeon).", "HSE06 single point in our DFT code, 4 runs (170 atoms): 917 to 1,765 s each on 16 vCPUs (AMD EPYC, Intel Xeon)."]}